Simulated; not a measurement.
{"formula": "ZrCo2Al5", "space_group": "I4/mmm", "property": "optical response and colour of a metal", "method": {"name": "r²SCAN", "program": "dft", "known_error": "In our tests on 21 metals, its reflectance near 633 nm missed the measured one by 4 percentage points in the median, but by 19 to 28 in copper, TiN and AuAl₂, and in an earlier test by 38 in VN."}, "notes": ["The spectrum is that of independent particles, without local fields or spin–orbit coupling. The free electrons' damping isn't calculated, but taken as 0.1 eV. The transitions between bands are smeared by 0.1 eV, and their lifetimes, which would smooth peaks and dips, are left out.", "A reflectance is a flat surface's at normal incidence, and the colour is that of its mirror reflection in daylight. They and ε are means over polarisations. The film is free-standing and has that mean ε, and the sunlight is AM1.5G. The sphere is far smaller than the wavelength, and a value for a range is a mean over photon energy.", "These are the figures of the magnetic order that is given, and can change much with that order. The plasma energy and colour can be far off if the moments are false.", "The lowest plasmon is taken as the first energy at which ε₁ rises through zero with an ε₂ under 2, or under 5 if that zero is sharp. The strongest peak of energy loss can lie far higher. Over 8 eV ε₁ often grazes zero, so the plasmon can be many eV wide, and another zero could have counted. Its energy hasn't been tested against measurement.", "The remaining notes are on the crystal's structure and ground state.", "r²SCAN puts the magnetic metals Cr, Fe and Co too low in energy beside many of their compounds, so one that has been made can seem unstable, most of all where that element is among its competing phases."], "caution": "The crystal's structure or ground state is in some doubt; see the notes after the results.", "values": {"unscreened_plasma_energy_of_free_electrons_eV": 3.31, "least_unscreened_plasma_energy_over_polarisations_eV": 2.36, "polarisation_of_plasmon_and_onset": "across c", "lowest_plasmon_eV": 17.56, "interband_onset_eV": null, "reflectance_percent": {"450 nm": 44, "550 nm": 47, "633 nm": 48, "650 nm": 49}, "permittivity_at_633_nm": {"ε1": 5.3, "ε2": 18}, "interband_ε2": {"0.5 eV": 39, "0.75 eV": 29, "1 eV": 27, "1.25 eV": 26, "1.5 eV": 20, "2 eV": 17, "3 eV": 14, "5 eV": 12}, "colour_CIELAB": {"L*": 74, "a*": -1, "b*": 2, "C*": 2}, "sunlight_absorbed_by_an_opaque_piece_percent": 48, "daylight_through_a_10_nm_film_percent": 25, "width_of_hyperbolic_range_eV": 0.0, "absorption_of_a_small_sphere_in_water_um2_per_um3": {"400 to 700 nm": 13, "700 to 1350 nm": 5.6}, "mean_interband_ε2_from_800_to_2500_nm": 28}, "structure": {"cell": {"a": 3.959, "c": 14.611}, "sites": [["Zr", "2a", 0, 0, 0], ["Co", "4e", 0, 0, 0.2408], ["Al", "2b", 0, 0, 0.5], ["Al", "8g", 0, 0.5, 0.1509]], "relaxed_in": "r²SCAN", "starting_structure": "a calculated one, made by putting other elements into a structure from the Materials Project or the Crystallography Open Database and relaxing it with the learned potential PET-OMat"}, "ground_state": {"method": "r²SCAN", "program": "dft", "energy_above_hull_meV_per_atom": 14, "magnetic_order": "ferromagnetic", "kind_of_order_is_decided_in_this_method": false}, "notes_on_the_results": {"notes": ["The free electrons' plasma energy is 3.31 eV (3.7 across c and 2.4 along c). The plasmon is given for light polarised across c, where the crystal conducts best. That polarisation's ε₁ first rises through zero at 0.96 eV, but with an ε₂ of 30 that is too damped to count as a plasmon. The lowest zero that is sharp, or has little loss, is the plasmon at 17.56 eV.", "For light polarised across c, the ε₂ of the transitions between bands is already over 1 at 0.3 eV, the lowest energy that is looked at, so no onset is given. A clear window, in which it stays under 1 just above the plasmon, is looked for only where the plasmon lies under 5 eV.", "At 633 nm, depending on the polarisation, it reflects 46% across c and 51% along c, a contrast of 5 points.", "The absorption of a small sphere of it in water has no strong, clear peak between 0.5 and 5 eV, but rises to 43 μm² per μm³ by 5 eV. The sphere's plasmon needs ε₁ near −3.5 and a small ε₂.", "From 2.66 eV to 4.78 eV, ε₁ is negative for one polarisation and positive for another, and that is the widest of several such stretches. But to count as hyperbolic it has to be larger in size than ε₂ in both, and no such range is 0.05 eV wide. Within that stretch it comes nearest at 3.08 eV, where ε is 6.8 + 12i across c and −3.5 + 18i along c.", "The remaining notes are on the crystal's structure and ground state.", "The magnetic order is undecided, since the lowest states are too close to rank with confidence. DFT often gives a metal weak moments that the real one lacks, so this one's may not be real."]}, "run_times": {"this_property": ["r²SCAN single point with independent-particle optics (8 atoms, 784 k-points, 392-point k-mesh for the optics, 83 bands, k·p interpolation between the k-points, spin-polarised): 82 s on 4 vCPUs (AMD EPYC)."]}}